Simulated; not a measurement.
{"formula": "BaSr2Ca", "space_group": "Pmmm", "property": "magnetic ground state among collinear orders", "method": {"name": "r²SCAN", "program": "dft", "known_error": "On metals with no moment on V to Ni or in an f shell in our tests, it told rightly whether a magnet has a net moment or is an antiferromagnet in 4 of 7, gave moments to 7 of 18 that have no magnetic order, and made weak magnets' moments several times too large. Its competing phases and elements may have used any of our builds. Put on one zero, their energies agreed within 0.13 meV per atom in nine of ten, but about one magnetic run in fifty ended in another state."}, "notes": ["The moments are spins alone, and a site's is that within a sphere whose radius is about 0.4 of its atom's shortest bond."], "caution": "Some of these results are doubtful; see the notes after them.", "structure": {"cell": {"a": 4.621, "b": 5.229, "c": 9.141}, "sites": [["Ba", "1a", 0, 0, 0], ["Sr", "2t", 0.5, 0.5, 0.2684], ["Ca", "1c", 0, 0, 0.5]], "relaxed_in": "r²SCAN", "starting_structure": "a calculated one from the Alexandria database"}, "values": {"magnetic_order": "antiferromagnetic", "kind_of_order_is_decided_in_this_method": true, "net_moment_μB_per_formula_unit": 0.0}, "ground_state": {"method": "r²SCAN", "program": "dft", "energy_above_hull_meV_per_atom": 34}, "notes_on_the_results": {"notes": ["The crystal's relaxation began in space group P4/mmm with 4 atoms in the primitive cell, and didn't keep that symmetry.", "Another structure of this formula, one from the Materials Project in space group Fm-3m, lies 6 meV per atom below the crystal.", "Spins are parallel out to 4.62 Å, and opposed in all of the Ca–Ca pairs at 5.23 Å and in all at 6.98 Å. The spins form alternating (011) layers, 4.5 Å apart. In the usual tetragonal axes of the undistorted crystal, they are (101) layers. Only some starts reach its moments, and DFT often gives such a metal moments that the real one lacks, so this one's may not be real.", "This is the lowest state found from 12 collinear starts. With the two compared states relaxed and with the full k-points, this state lies 16.4 meV per Ca below the state without moments."]}}